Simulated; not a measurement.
{"series": "Exchange of H in MH3 with H2S, in the gas", "what_changes": "the central atom, M", "about": "These values are gathered from the members' own records, and the series may have further members that aren't given here. A pair of members is compared in the methods that have both. The methods disagree on it if two put it in opposite orders, each by more than any stated margin, and it's otherwise too close to tell if one is within that margin. Signs are counted likewise. A percentage is null where the mean size is within the margin. Agreement between methods doesn't show that they're right.", "quantities": [{"quantity": "the reaction's enthalpy at 298 K, in kJ/mol", "methods_and_checks": ["Single points, in Gaussian bases, on PBE0-D3(BJ) structures, with shared vibrational and spin–orbit terms. CCSD(T) is in a triple-zeta basis, with MP2's correction to quadruple zeta. A member may never have been made. The check that follows covers only the members that are marked as within it. On 30 measured exchange enthalpies (nearly all the mean, per ligand, of replacing all of a centre's halides, methyls or hydrides with HF or water), ωB97M-V is off by a mean of 5 kJ/mol (11%), and passes the marks that were set beforehand."], "members": [{"member": "BH3", "ωB97M-V": -86.9, "PBE0-D3(BJ)": -93.8, "r²SCAN-D4": -99.1, "ωB97M(2)": -88.1, "CCSD(T)": -87.5}, {"member": "AlH3", "ωB97M-V": -103.0, "PBE0-D3(BJ)": -106.1, "r²SCAN-D4": -112.8, "ωB97M(2)": -102.9, "CCSD(T)": -105.2}, {"member": "GaH3", "ωB97M-V": -81.4, "PBE0-D3(BJ)": -85.8, "r²SCAN-D4": -91.9, "ωB97M(2)": -84.6, "CCSD(T)": -86.6}, {"member": "InH3", "ωB97M-V": -80.2, "PBE0-D3(BJ)": -83.8, "r²SCAN-D4": -90.1, "ωB97M(2)": -83.7, "CCSD(T)": -85.2}], "agreement": {"margin": 4.0, "all methods": {"on_each_member's_sign": {"agree": 4, "disagree": 0}, "on_each_pair's_order": {"agree": 3, "disagree": 0, "too_close_to_tell": 3}}, "PBE0-D3(BJ) against ωB97M-V": {"on_each_member's_sign": {"agree": 4, "disagree": 0}, "on_each_pair's_order": {"agree": 5, "disagree": 0, "too_close_to_tell": 1}, "mean_difference": -4.5, "mean_absolute_difference_as_percent_of_the_mean_size": 5.1, "mean_absolute_difference_in_changes_between_members_as_percent_of_their_mean_size": 16.5}, "r²SCAN-D4 against ωB97M-V": {"on_each_member's_sign": {"agree": 4, "disagree": 0}, "on_each_pair's_order": {"agree": 5, "disagree": 0, "too_close_to_tell": 1}, "mean_difference": -10.6, "mean_absolute_difference_as_percent_of_the_mean_size": 12.1, "mean_absolute_difference_in_changes_between_members_as_percent_of_their_mean_size": 10.6}, "ωB97M(2) against ωB97M-V": {"on_each_member's_sign": {"agree": 4, "disagree": 0}, "on_each_pair's_order": {"agree": 4, "disagree": 0, "too_close_to_tell": 2}, "mean_difference": -1.95, "mean_absolute_difference_as_percent_of_the_mean_size": 2.3, "mean_absolute_difference_in_changes_between_members_as_percent_of_their_mean_size": 17.3}, "CCSD(T) against ωB97M-V": {"on_each_member's_sign": {"agree": 4, "disagree": 0}, "on_each_pair's_order": {"agree": 3, "disagree": 0, "too_close_to_tell": 3}, "mean_difference": -3.25, "mean_absolute_difference_as_percent_of_the_mean_size": 3.7, "mean_absolute_difference_in_changes_between_members_as_percent_of_their_mean_size": 22.5}}}, {"quantity": "the saddle point's enthalpy over the separate reactants at 298 K, in kJ/mol", "methods_and_checks": ["Single points, in Gaussian bases, on PBE0-D3(BJ) structures, with shared vibrational and spin–orbit terms. CCSD(T) is in a triple-zeta basis, with MP2's correction to quadruple zeta. A member may never have been made. The check that follows covers only the members that are marked as within it. A check on 9 measured activation energies (of β-hydride elimination from alkyls of B, Al and Ga, and of the decay of SiH4, Si2H6 and GeH4) missed its marks, as only 5 gave a saddle in PBE0. With ωB97M-V added for such saddles, 9 of the same cases give one, and ωB97M-V is off by a mean of 10 kJ/mol (6.3%), and most on Si2H6, whose saddle lies under its products. Its changes between like molecules are 83% off, and too few are clear for a verdict. Any complex of the two reactants isn't calculated here. Where a Lewis acid meets a base such as NH3 or H2O, the barrier from their complex can be higher by 100 kJ/mol or more."], "members": [{"member": "BH3", "ωB97M-V": 15.3, "PBE0-D3(BJ)": -14.4, "r²SCAN-D4": -15.1, "ωB97M(2)": 18.9, "CCSD(T)": 22.3}, {"member": "AlH3", "ωB97M-V": 3.4, "PBE0-D3(BJ)": -20.8, "r²SCAN-D4": -28.1, "ωB97M(2)": 7.5, "CCSD(T)": 5.8}, {"member": "GaH3", "ωB97M-V": 38.0, "PBE0-D3(BJ)": 13.6, "r²SCAN-D4": 5.3, "ωB97M(2)": 38.2, "CCSD(T)": 35.9}, {"member": "InH3", "ωB97M-V": 38.0, "PBE0-D3(BJ)": 15.6, "r²SCAN-D4": 6.6, "ωB97M(2)": 37.7, "CCSD(T)": 36.8}], "agreement": {"margin": 4.0, "all methods": {"on_each_member's_sign": {"agree": 2, "disagree": 2}, "on_each_pair's_order": {"agree": 5, "disagree": 0, "too_close_to_tell": 1}}, "PBE0-D3(BJ) against ωB97M-V": {"on_each_member's_sign": {"agree": 2, "disagree": 1, "too_close_to_tell": 1}, "on_each_pair's_order": {"agree": 5, "disagree": 0, "too_close_to_tell": 1}, "mean_difference": -25.2, "mean_absolute_difference_as_percent_of_the_mean_size": 106.3, "mean_absolute_difference_in_changes_between_members_as_percent_of_their_mean_size": 17.5}, "r²SCAN-D4 against ωB97M-V": {"on_each_member's_sign": {"agree": 2, "disagree": 1, "too_close_to_tell": 1}, "on_each_pair's_order": {"agree": 5, "disagree": 0, "too_close_to_tell": 1}, "mean_difference": -31.5, "mean_absolute_difference_as_percent_of_the_mean_size": 133.1, "mean_absolute_difference_in_changes_between_members_as_percent_of_their_mean_size": 5.5}, "ωB97M(2) against ωB97M-V": {"on_each_member's_sign": {"agree": 3, "disagree": 0, "too_close_to_tell": 1}, "on_each_pair's_order": {"agree": 5, "disagree": 0, "too_close_to_tell": 1}, "mean_difference": 1.9, "mean_absolute_difference_as_percent_of_the_mean_size": 8.7, "mean_absolute_difference_in_changes_between_members_as_percent_of_their_mean_size": 13.1}, "CCSD(T) against ωB97M-V": {"on_each_member's_sign": {"agree": 3, "disagree": 0, "too_close_to_tell": 1}, "on_each_pair's_order": {"agree": 5, "disagree": 0, "too_close_to_tell": 1}, "mean_difference": 1.52, "mean_absolute_difference_as_percent_of_the_mean_size": 13.4, "mean_absolute_difference_in_changes_between_members_as_percent_of_their_mean_size": 24.4}}}]}